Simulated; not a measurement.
{"formula": "CoIr", "space_group": "Pmmn", "property": "magnetic moments under pressure", "method": {"name": "r²SCAN, from cells of slightly less and more volume with the shape and atoms relaxed, at 0 K", "program": "dft", "known_error": "In our tests of r²SCAN on three strongly magnetic metals, the net moment's fall with pressure was within 12% of the measured one in two of them, but three times too small in YFe₂, and in 29 crystals whose d ln m/d ln V was 1 or more, another meta-GGA found no magnetic order in half, and typically differed by a factor of two in the rest."}, "notes": ["The values leave out spin–orbit coupling.", "The remaining notes are on the crystal's structure and ground state.", "r²SCAN puts the magnetic metals Cr, Fe and Co too low in energy beside many of their compounds, so one that has been made can seem unstable, most of all where that element is among its competing phases.", "r²SCAN can give a metal moments that are too large, or that the real one lacks, and can choose the wrong order."], "caution": "The crystal's structure or ground state is in some doubt; see the notes after the results.", "structure": {"origin_choice": 2, "cell": {"a": 2.668, "b": 4.251, "c": 4.517}, "sites": [["Co", "2a", 0.25, 0.25, 0.0776], ["Ir", "2b", 0.25, 0.75, 0.4166]], "relaxed_in": "r²SCAN", "starting_structure": "a calculated one from the Alexandria database"}, "values": {"log_moment_slope_with_log_volume": 0.89, "hydrostatic_bulk_modulus_GPa": 277}, "ground_state": {"method": "r²SCAN", "program": "dft", "energy_above_hull_meV_per_atom": 29, "magnetic_order": "ferromagnetic"}, "notes_on_the_results": {"notes": ["With 2% less and more volume (steps of 0.02 in ln V), and the shape and atoms relaxed, in the same magnetic order, the pressure changes by +5.79 and −5.29 GPa, which is a bulk modulus of 277 GPa. Each 1% of volume changes a by 0.32%, b by 0.32% and c by 0.37%.", "The integral of the spin density's size, which is 1.30 μB per atom, changes by −1.89% when squeezed and by +1.66% when stretched, so d ln m/d ln V is 0.89. The net moment changes by −0.040 and +0.034 μB per formula unit.", "The remaining notes are on the crystal's structure and ground state.", "Another structure of this formula, one from the Materials Project in space group P-6m2, lies 18 meV per atom below the crystal."]}, "run_times": {"this_property": ["r²SCAN relaxation in a fixed cell, 8 runs (4 atoms, 3,960 k-points, spin-polarised): from 23 s (1 step) to 67 s (4 steps) on 16 vCPUs (Intel Xeon), summing to 4.9 min."]}}